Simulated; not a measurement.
{"formula": "Ag2SnSiS4", "space_group": "Pmn2_1", "property": "band gap under pressure", "method": {"name": "r²SCAN, from cells of slightly less and more volume with the shape and atoms relaxed, at 0 K", "program": "dft", "known_error": "In our tests of r²SCAN on nine mostly stiff crystals without moments, the gap's dE/d ln V was on average 1.0 eV from the measured one and its dE/dP 7 meV per GPa, though a soft crystal's error per GPa can be many times that."}, "notes": ["The slopes leave out spin–orbit coupling, which can change them.", "The remaining notes are on the crystal's structure and ground state.", "r²SCAN puts Cu's and Ag's filled d levels too high, so such a compound's gap is typically 0.6 to 1.1 eV too narrow, and can close."], "caution": "Some of these results are doubtful; see the notes after them.", "structure": {"cell": {"a": 9.064, "b": 6.502, "c": 6.184}, "sites": [["Ag", "4b", 0.2521, 0.2034, 0], ["Sn", "2a", 0, 0.2665, 0.4628], ["Si", "2a", 0, 0.6645, 1.0016], ["S", "2a", 0, 0.3521, 0.8879], ["S", "2a", 0, 0.6562, 0.3525], ["S", "4b", 0.1954, 0.8149, 0.9045]], "relaxed_in": "r²SCAN", "starting_structure": "a calculated one from the Alexandria database"}, "values": {"gap_slope_with_pressure_meV_per_GPa": null, "gap_slope_with_log_volume_eV": null, "least_direct_gap_slope_with_log_volume_eV": 2.16, "hydrostatic_bulk_modulus_GPa": 42.9}, "ground_state": {"method": "r²SCAN", "program": "dft", "energy_above_hull_meV_per_atom": 11, "band_gap_eV": 1.99, "band_gap_with_spin_orbit_eV": 1.96, "magnetic_order": "none"}, "notes_on_the_results": {"notes": ["With 2% less and more volume (steps of 0.02 in ln V), and the shape and atoms relaxed, the pressure changes by +0.89 and −0.82 GPa, which is a bulk modulus of 42.9 GPa. Each 1% of volume changes a by 0.12%, b by 0.51% and c by 0.37%.", "The r²SCAN gap changes by −1 meV when squeezed and by −14 meV when stretched. Those make no single slope, as the bottom of the conduction bands moves to another k-point when stretched. The squeezed side alone gives a dE/d ln V of 0.06 eV and the stretched side −0.71, and neither counts as a result.", "The least direct gap changes by −44 meV when squeezed and by +43 meV when stretched, so its dE/d ln V is 2.16 eV and its dE/dP is −50.3 meV per GPa."]}, "run_times": {"this_property": ["r²SCAN relaxation in a fixed cell, 6 runs (16 atoms, 96 k-points): from 18 s (3 steps) to 38 s (6 steps) on 16 vCPUs (AMD EPYC), summing to 2.5 min.", "r²SCAN single point with band energies, 3 runs (16 atoms, 24 k-points, bands at 49 k-points): 11 to 14 s each on 16 vCPUs (AMD EPYC), summing to 37 s.", "Together these used 50 vCPU-minutes."]}}